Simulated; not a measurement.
{"property": "binding of a point defect to a dislocation", "host": "C", "host_structure": "diamond-cubic", "dislocation": "Frank partial of interstitial type", "burgers_vector": "1/3⟨111⟩, 2.06 Å long", "line": "⟨110⟩", "fault_plane": "{111}", "form": "5/7 ring, with every atom fourfold (rings as seen along the line)", "defect": "B in place of C", "series": ["Substitutes for C, and its vacancy, at the Frank partial of interstitial type in diamond, by defect", "B in place of C at the dislocations of diamond, by dislocation", "Substitutional B at the Frank partial of interstitial type in diamond-cubic elements, by host"], "definition": "The defect's energy in the perfect crystal less that at its best place found at the core, each over the same cell without it, so that a positive value means attraction. The defect is defined by the atoms added and removed, and may take any shape. The main value has the Fermi level at the middle of each method's own gap, and on each side the charge that HSE06 makes stable there, among those found. The cores' own bands keep their filling.", "cell": "A periodic cell of 624 atoms, 10.1 Å long along the line, has two straight dislocations of opposite sign, joined by a ribbon of extrinsic stacking fault. Each lies 13 Å from the nearest other, and the cell was strained to cancel its mean stress, except along the line. One dislocation takes the defect.", "method": "Plane-wave PAW DFT in our DFT code, at 0 K, with no vibrations or spin–orbit coupling. Every run has a cutoff of 330 eV (the middle of its fade, and below the program's default for many elements) and Gaussian smearing of 0.01 eV. r²SCAN relaxed the structures, at its own lattice. The values in HSE06 and a dielectric-dependent r²SCAN hybrid (17.3% exact exchange, which is 1/ε∞ in r²SCAN) are single points on those. Each supercell's energy follows our DFT code's search for lower electronic states, magnetic ones included. The reference is a perfect supercell of 576 atoms with the same length along the line. Forces are under 0.02 eV/Å, at the k-point (¼, ¼, ¼). Charged cells have Kumagai and Oba's correction, with r²SCAN's static permittivity (a mean of 5.8), and the two cells are aligned by the potential at the atoms farthest from the cores. A charge counts only where our own test finds its carriers bound to the defect, and not spread through the cell or along a core. A carrier that only a hybrid's own relaxation would trap is missed.", "search": "At the core the learned potential PET-MAD made 65 relaxations, from unlike sites and from random leaps. At each charge of the main search another learned potential relaxed 44 starts. DFT relaxed 13 structures: the lowest of those and some sites picked for their strain or bonding, and at other charges its own lowest and some with a bond opened. The perfect crystal was searched likewise, with 3 in DFT.", "known_errors": "This kind of calculation missed its small check against measurements. In Si, r²SCAN binds neutral O 44% and neutral B 90% more strongly than measured, and neutral Au 53% more weakly, though measurements average over sites. A weaker check of sites, mostly against images of nitride alloys, passed with 9 of 10: in eight cases in GaN, AlN and diamond (four from one experiment) r²SCAN puts the solute on the observed side of the core, as its size alone would, and in GaN it picks the dislocation that gathers more Al, but not the one that gathers more Mg. Binding energies in other hosts, and the charge levels, are unchecked. In 15 repeats, a cell with 1.8 times the atoms changed r²SCAN's binding by 0.025 eV (3%) on average, and by up to 0.08 eV (20%) for a charged dopant in GaAs. In 5, a longer line changed it by 0.016 eV (1%) on average. In 29 random cases, two searches from different seeds, one twice as wide and neither with exchanges of atoms, gave main values within 0.05 eV in 25. For a vacancy and an interstitial in SiC they differed by 0.6 and 0.7 eV (19 and 66%). In 6 cases the energy at some charge differed by over 0.1 eV, so the other charges and the levels are less sure. On 67 bindings in 14 semiconductors, r²SCAN in VASP differed by 0.024 eV (2%) on average, and at most by 0.18 eV (43%), for Cu in InP. That leaves out five in which VASP ended in another spin state, and those in which it gave no value. In 58 tests of r²SCAN, PBEsol and RPBE on small cells, these settings gave forces within 0.5% of those at 600 eV with the default cores.", "charge": {"at_the_core": -1, "in_the_perfect_crystal": -1}, "binding_energy_eV": {"r²SCAN": 1.08, "HSE06": 1.12, "dielectric-dependent r²SCAN hybrid": 1.13}, "agreement": "All find attraction. They span 0.05 eV, or 5% of their mean size.", "by_charge": {"+1": {"r²SCAN at the core": "3 C at 1.56–1.63 Å, 0.0 μB", "r²SCAN in the perfect crystal": "leaves holes in a band"}, "0": {"r²SCAN at the core": "3 C at 1.53–1.65 Å, 1.0 μB", "r²SCAN in the perfect crystal": "leaves holes in a band"}, "−1": {"r²SCAN at the core": "4 C at 1.58–1.79 Å, 0.0 μB", "r²SCAN in the perfect crystal": "4 C at 1.58 Å, 0.0 μB", "binding_eV": {"r²SCAN": 1.08, "HSE06": 1.12}}}, "charge_levels": {"about": "Transitions between the charges that count, in eV above the perfect crystal's valence edge, so with no shallow, hydrogen-like ones. HSE06 has only the charges that r²SCAN makes stable, or nearly so, in or near its gap, at the core or in the crystal. The core's are given only within the window in which the clean core stays neutral, as judged by the clean array's bands and by opening a bond to trap two carriers. Here it's narrowed by a deeper trap, which separate runs found by relaxing a guest's charged form without the guest.", "r²SCAN": {"crystal's_gap": 4.38, "in_the_perfect_crystal": "none found", "window": [0.14, 3.3], "at_the_core": {"0/−1": 0.45}, "binding_eV_with_the_Fermi_level_at_the_window's_ends": [1.39, 1.08]}, "HSE06": {"crystal's_gap": 5.29, "in_the_perfect_crystal": "none found", "window": [0.15, 3.95], "at_the_core": {"+1/0": 0.37, "0/−1": 0.9}, "binding_eV_with_the_Fermi_level_at_the_window's_ends": [2.1, 1.12]}}, "by_place": {"about": "r²SCAN's binding at each unlike place that it relaxed, with the charge −1 there and in the perfect crystal.", "columns": ["x from the core's middle (Å)", "y", "the clean site's volume (% over the crystal's)", "nearest atoms", "binding (eV)"], "rows": [[-1.5, 1.6, 18.4, "4 C at 1.58–1.79 Å", 1.08], [-1.6, -0.2, 11.5, "4 C at 1.55–1.80 Å", 1.0], [-1.6, -0.8, 9.3, "4 C at 1.50–1.85 Å", 0.69], [-0.9, -0.8, 9.3, "4 C at 1.53–1.72 Å", 0.68], [5.0, -7.2, 0.1, "4 C at 1.56–1.59 Å", -0.01, "between the dislocations"], [2.4, -1.1, -14.4, "4 C at 1.48–1.56 Å", -1.18]]}, "structures_in_r²SCAN": {"about": "Of the main states. Atoms are given in Å from the guest, with z along the line, and at the core y normal to {111}. The crystal's nearest neighbours are 1.54 Å apart. A Löwdin charge depends on its basis, and suits only a comparison of the two places.", "clean_core": {"period_ang": 2.52, "in_5.03_ang_of_line": {"rings_of_3_4_5_or_7_atoms": {"5": 4, "7": 6}, "atoms_without_their_four_usual_neighbours": {}}, "shortest_and_longest_bonds_ang": {"C–C": [1.44, 1.8]}, "least_and_greatest_bond_angle_deg": [94, 130]}, "at_the_core": {"ang_from_the_core's_middle": 2.2, "side": "away from the extra half-plane (stretched)", "clean_site's_Voronoi_volume_percent_over_the_crystal's": 18.4, "clean_site's_neighbours": {"C": 4}, "electron's_potential_energy_at_the_clean_site_over_the_far_atoms'_eV": -0.44, "nearest_atoms": "4 C at 1.58–1.79 Å", "ang_off_its_site": 0.03, "host_atoms_that_moved_over_0.3_bonds": 0, "Lowdin_charge_e": 0.0, "moment_added_to_the_cell_muB": 0.0, "charge_correction_eV": 0.18, "atoms": ["B 0.00 0.00 0.00", "C -0.78 0.50 1.28", "C -0.78 0.51 -1.30", "C 1.48 0.86 -0.13", "C -0.08 -1.78 0.22", "C -0.02 0.03 2.52", "C -0.02 0.03 -2.53", "C 2.23 0.48 1.09", "C -0.80 2.11 1.21", "C -2.26 -0.08 -1.26", "C -2.26 -0.09 1.27", "C -0.80 2.11 -1.32", "C 0.65 -2.36 -0.93", "C 2.24 0.48 -1.42", "C -1.55 -2.24 0.11"]}, "in_the_perfect_crystal": {"nearest_atoms": "4 C at 1.58 Å", "ang_off_its_site": 0.0, "host_atoms_that_moved_over_0.3_bonds": 0, "Lowdin_charge_e": -0.03, "moment_added_to_the_cell_muB": 0.0, "charge_correction_eV": 0.2, "atoms": ["B 0.00 0.00 0.00", "C 0.74 -0.53 1.29", "C 0.74 -0.53 -1.29", "C 0.00 1.58 0.00", "C -1.49 -0.53 0.00", "C 0.01 -0.01 2.52", "C 0.01 -0.01 -2.52", "C 0.73 -2.06 1.27", "C 2.18 -0.01 1.27", "C 0.73 -2.06 -1.27", "C -1.47 -2.06 0.00", "C 2.18 -0.01 -1.27", "C 1.45 2.07 0.00", "C -0.72 2.07 1.25", "C -2.19 -0.01 1.25", "C -0.72 2.07 -1.26", "C -2.19 -0.01 -1.26"]}}, "run_times": ["r²SCAN relaxation of the host alone in the dipole's cell, with a search for lower electronic states, in our DFT code (624 atoms): 456 s on 8 vCPUs (AMD EPYC).", "a search of a defect's sites and shapes, with the learned potential PET-MAD, 2 runs (576 to 624 atoms): 300 to 510 s each on 16 vCPUs (AMD EPYC).", "r²SCAN relaxation of the defect in the dipole's cell, with a search for lower electronic states, in our DFT code, 11 runs (624 atoms): 414 to 2,344 s each on 8 vCPUs (AMD EPYC).", "relaxations with a learned potential, and not DFT, 7 runs (576 to 624 atoms): 7 to 20 s each on one shared H100.", "r²SCAN relaxation of the defect in the dipole's cell, with a search for lower electronic states, in our DFT code, 2 runs (624 atoms): 16 to 22 s each on one H100.", "r²SCAN relaxation of the host after the guest has left, in the dipole's cell, with a search for lower electronic states, in our DFT code (624 atoms): 16 s on one H100.", "r²SCAN relaxation of the host after the guest has left, in the dipole's cell, with a search for lower electronic states, in our DFT code (624 atoms): 390 s on 8 vCPUs (AMD EPYC).", "HSE06 single point of the defect in the dipole's cell, with a search for lower electronic states, in our DFT code, 3 runs (624 atoms): 26 to 29 s each on one H100.", "HSE06 single point of the host alone in the dipole's cell, with a search for lower electronic states, in our DFT code (624 atoms): 30 s on one H200.", "r²SCAN relaxation of carriers that the clean core traps, in the dipole's cell, with a search for lower electronic states, in our DFT code, 2 runs (624 atoms): 412 to 2,054 s each on 8 vCPUs (AMD EPYC).", "dielectric-dependent r²SCAN hybrid single point of the defect in the dipole's cell, with a search for lower electronic states, in our DFT code (624 atoms): 34 s on one H100.", "dielectric-dependent r²SCAN hybrid single point of the host alone in the dipole's cell, with a search for lower electronic states, in our DFT code (624 atoms): 30 s on one H200.", "r²SCAN relaxation of the host alone in the perfect supercell, with a search for lower electronic states, in our DFT code (576 atoms): 261 s on 8 vCPUs (AMD EPYC).", "r²SCAN relaxation of the defect in the perfect supercell, with a search for lower electronic states, in our DFT code, 3 runs (576 atoms): 270 to 514 s each on 8 vCPUs (AMD EPYC).", "HSE06 single point of the defect in the perfect supercell, with a search for lower electronic states, in our DFT code (576 atoms): 23 s on one H200.", "HSE06 single point of the host alone in the perfect supercell, with a search for lower electronic states, in our DFT code (576 atoms): 25 s on one H200.", "dielectric-dependent r²SCAN hybrid single point of the defect in the perfect supercell, with a search for lower electronic states, in our DFT code (576 atoms): 32 s on one H200.", "dielectric-dependent r²SCAN hybrid single point of the host alone in the perfect supercell, with a search for lower electronic states, in our DFT code (576 atoms): 42 s on one H200."]}